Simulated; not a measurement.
{"formula": "K3Ca(CO3)(PO4)", "space_group": "P2_1/m", "property": "refractive index and optical absorption", "method": {"name": "r²SCAN by independent particles, moved to HSE06's gap, without excitons, local fields, phonons or spin–orbit coupling", "program": "dft", "known_error": "In our tests on 54 crystals with direct gaps over 1.2 eV, it missed the refractive index measured below the gap by 3% on average, while Abbe numbers were about a quarter too high, and absorption near the edge was often only half the measured."}, "notes": ["The onsets share the error of HSE06's gap. In our tests on 19 crystals other than halides to which it gave over 6 eV, HSE06 missed the measured gap, mostly an edge of absorption, by 0.65 eV on average, and was usually too narrow.", "The remaining notes are on the crystal's structure and ground state.", "The gap in r²SCAN is typically 20 to 30% too narrow, by our tests."], "values": {"refractive_index_at_long_wavelengths": 1.55, "electronic_permittivity": 2.4, "refractive_index_at_589_nm": 1.56, "refractive_index_at_589_nm_by_polarisation": {"along b": 1.52, "nearly perpendicular to the bc plane": 1.58, "at 5° from c": 1.59}, "birefringence_at_long_wavelengths": 0.064, "birefringence_at_589_nm": 0.067, "abbe_number": 70, "onset_of_direct_absorption_at_1_per_μm_eV": 7.46, "onset_above_band_gap_eV": 1.28, "onset_of_direct_absorption_at_10_per_μm_eV": 8.35, "direct_absorption_at_589_nm_per_μm": 0, "efficiency_of_an_ideal_solar_cell_0.5_μm_thick_by_direct_absorption_percent": 0.0}, "structure": {"cell": {"a": 5.671, "b": 7.186, "c": 9.796, "beta": 90.84}, "sites": [["K", "2e", 0.2426, 0.25, 0.4232], ["K", "4f", 0.2568, 0.5074, 0.7645], ["Ca", "2e", 0.775, 0.25, 0.864], ["C", "2e", 0.7469, 0.25, 0.5759], ["P", "2e", 0.2884, 0.25, 0.0866], ["O", "2e", 0.1465, 0.25, 0.9511], ["O", "2e", 0.5553, 0.25, 0.6466], ["O", "2e", 0.5551, 0.25, 0.0543], ["O", "2e", 0.7373, 0.25, 0.4449], ["O", "2e", 0.9485, 0.25, 0.6398], ["O", "4f", 0.2312, 0.075, 0.1721]], "relaxed_in": "r²SCAN", "starting_structure": "a calculated one from the Materials Project"}, "ground_state": {"method": "r²SCAN", "program": "dft", "energy_above_hull_meV_per_atom": 0, "magnetic_order": "none"}, "notes_on_the_results": {"notes": ["Every transition is moved up by 1.10 eV, which makes the least direct gap 6.18 eV, as in HSE06. That is also its band gap.", "The transition across r²SCAN's least direct gap, at Γ, is forbidden or nearly so: its Kane energy 2|p|²/m is under 0.01 eV. The first transition at that point whose mean Kane energy is 1 eV or more lies 1.26 eV higher.", "Direct absorption that is under 1 per μm, but can still matter in a thick piece, begins at the least direct gap of 6.18 eV.", "Some polarisation reaches 1 per μm at 7.43 eV, and at 7.64 eV all of them do, a spread of 0.21 eV. The first polarisation lies nearly perpendicular to the bc plane and the last along b, 90° apart.", "Up to 13 eV, the mean ε₂, smoothed by 0.1 eV, has peaks of 4.5 at 8.9 eV and 2.6 at 10.6 eV."]}, "run_times": {"this_property": ["HSE06 single point with band energies (26 atoms, 18 k-points, bands at 7 k-points): 18 s on 16 vCPUs (AMD EPYC).", "r²SCAN single point with independent-particle optics (26 atoms, 54 k-points, 181 bands, k·p interpolation between the k-points): 35 s on 16 vCPUs (Intel Xeon).", "r²SCAN single point with independent-particle optics (26 atoms, 54 k-points, 1 k-point for the optics, 62 empty bands): 17 s on 16 vCPUs (Intel Xeon).", "Together these used 19 vCPU-minutes."]}}